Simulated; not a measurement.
{"formula": "Zn2SiO4", "space_group": "Pnma", "property": "Seebeck coefficient against doping and temperature", "of": {"carriers": "electrons"}, "method": {"name": "Boltzmann equation at a constant relaxation time, on r²SCAN's bands with spin–orbit coupling", "program": "The DFT code and BoltzTraP2 26.3.1", "known_error": "In our only tests with gaps over 1 eV in r²SCAN, on three oxides and TiCoSb, whose gaps reach 2.2 eV, it fell short of all 14 measured coefficients, typically by a third. Our checks add no k-points between the lines that a note describes, so a value can occasionally be off by several times what they show, above all where many bands cross near an edge, as in a supercell."}, "notes": ["Each mass is that of one parabolic band with as many electrons and the same conductivity or Seebeck coefficient.", "The values without an axis are for grains of all orientations side by side.", "While one sign of carrier conducts, the coefficient depends on how the relaxation time changes with energy, and not on its length. The second set of values has scattering in proportion to the density of states, which in doped crystals missed measurements by more, nearly always falling short, and sometimes had the wrong sign.", "The highest power factor is sought among the dopings of 10¹⁷ to 10²¹ per cm³ that give the coefficient the carriers' own sign, and leave the Fermi level within 0.5 eV of the gap.", "Doping only moves the Fermi level in the static crystal's bands, which is crude at 10²¹ per cm³. Phonon drag and polarons are left out, and whether the crystal can be so doped or so heated isn't calculated.", "The remaining notes are on the crystal's structure and ground state.", "The measured crystal that matches it was made under high pressure, and may be only metastable at normal pressure.", "A real form can lie above another if it is made at high pressure or temperature. DFT can also misrank two forms, as r²SCAN puts rutile above anatase, and hcp Co above bcc.", "The gap in r²SCAN is typically 20 to 30% too narrow, by our tests."], "caution": "The crystal's structure or ground state is in some doubt; see the notes after the results.", "structure": {"cell": {"a": 10.279, "b": 6.657, "c": 5.064}, "sites": [["Zn", "8d", 0.156, 0.0004, 0.1755], ["Si", "4c", 0.4079, 0.25, 0.1767], ["O", "4c", 0.0606, 0.25, 0.2383], ["O", "4c", 0.3878, 0.25, 0.8567], ["O", "8d", 0.1629, 0.5497, 0.795]], "relaxed_in": "r²SCAN", "starting_structure": "a measured one from the Crystallography Open Database"}, "values": {"net_doping_per_cm3": [1e+18, 1e+19, 1e+20, 1e+21], "seebeck_coefficient_microvolt_per_K": {"300 K": [-368, -181, -53, null], "600 K": [-458, -264, -100, null], "900 K": [-512, -316, -139, null]}, "seebeck_coefficient_with_scattering_by_density_of_states_microvolt_per_K": {"300 K": [-324, -142, -32, null], "600 K": [-411, -219, -67, null], "900 K": [-462, -268, -98, null]}, "seebeck_coefficient_by_axis_microvolt_per_K": {"a": {"300 K": [null, null, -53, null], "600 K": [-458, -264, -100, null], "900 K": [-512, -316, -139, null]}, "b": {"300 K": [-368, -181, -53, null], "600 K": [-458, -264, -100, null], "900 K": [-512, -316, -139, null]}, "c": {"300 K": [-368, -181, -53, null], "600 K": [-458, -264, -100, null], "900 K": [-512, -316, -139, null]}}, "conductivity_over_relaxation_time_1e18_per_ohm_m_s": {"300 K": [0.073, 0.73, 6.9, null], "600 K": [0.071, 0.71, 6.8, null], "900 K": [0.069, 0.69, 6.6, null]}, "conductivity_over_relaxation_time_by_axis_1e18_per_ohm_m_s": {"a": {"300 K": [null, null, 6.6, null], "600 K": [0.068, 0.68, 6.5, null], "900 K": [0.066, 0.66, 6.4, null]}, "b": {"300 K": [0.076, 0.76, 7.2, null], "600 K": [0.074, 0.74, 7.0, null], "900 K": [0.072, 0.72, 6.9, null]}, "c": {"300 K": [0.073, 0.73, 6.9, null], "600 K": [0.071, 0.71, 6.8, null], "900 K": [0.069, 0.69, 6.6, null]}}, "fermi_level_above_the_conduction_band_bottom_eV": {"300 K": [-0.04, 0.03, 0.2, null], "600 K": [-0.15, -0.02, 0.19, null], "900 K": [-0.27, -0.08, 0.17, null]}, "conductivity_mass_in_electron_masses": {"300 K": [0.38, 0.39, 0.41, null], "600 K": [0.4, 0.4, 0.42, null], "900 K": [0.41, 0.41, 0.42, null]}, "seebeck_mass_in_electron_masses": {"300 K": [0.38, 0.38, 0.39, null], "600 K": [0.38, 0.38, 0.39, null], "900 K": [0.39, 0.39, 0.39, null]}, "highest_power_factor_over_relaxation_time_1e10_W_per_m_K2_s": {"300 K": 2.5, "600 K": 7.1, "900 K": 13}, "doping_at_that_power_factor_per_cm3": {"300 K": 2e+19, "600 K": 6e+19, "900 K": 1e+20}, "seebeck_coefficient_at_that_power_factor_microvolt_per_K": {"300 K": -133, "600 K": -132, "900 K": -132}, "gap_of_these_bands_eV": 3.37}, "ground_state": {"method": "r²SCAN", "program": "dft", "energy_above_hull_meV_per_atom": 14, "magnetic_order": "none"}, "notes_on_the_results": {"notes": ["The bands have a gap of 3.37 eV, against a gap of 3.37 eV without spin–orbit coupling.", "Within 0.3 eV of their bottom, the conduction bands have minima at Γ (one valley).", "The sums count the calculated bands' states within 1.2 eV of the band edges, with BoltzTraP2's limit on the Fermi function's argument (fd._FD_XMAX) set to 60. For the second set, our script finds the mean squared velocity at each energy in bins of 0.005 meV, on up to eight randomly shifted k-meshes.", "BoltzTraP2 interpolated the bands from 338 k-points that symmetry leaves distinct, and misses further points near the edges by about 1 meV. The crystal's lattice planes lie up to 10.3 Å apart, so each k-point near a band edge was put on a line of 12 across the zone, at right angles to those planes. As a check, the sums were repeated with lines of half as many, and with a Fourier series that is smoother from one line to the next, each time with other random shifts. That changes the given tables of Seebeck coefficients and conductivities by 5% or less, with a coefficient's size taken as at least 86 μV/K and at most 500. Any that it changes by over 5%, or doesn't give, is null, as is an axis's coefficient wherever its conductivity is. So is any mass or power factor that rests on one, or itself changes by over 10%, or whose best doping isn't settled.", "A Seebeck coefficient is also null where the Fermi level would lie over 0.5 eV beyond the gap, which wasn't calculated.", "The remaining notes are on the crystal's structure and ground state.", "The crystal lies 14 meV per atom above another structure of this formula, a measured one (COD 9007627) in space group R-3."]}, "run_times": {"this_property": ["r²SCAN+SOC single point with band energies, 5 runs (28 atoms, 36 k-points): from 27 s (bands at 28 k-points) to 2.6 min (bands at 109 k-points) on 16 vCPUs, summing to 6.8 min.", "BoltzTraP2, band interpolation and Boltzmann transport, 3 runs (28 atoms, 18 bands): from 17 s (211 irreducible k-points) to 20 s (338 irreducible k-points) on 4 vCPUs (AMD EPYC), summing to 56 s.", "BoltzTraP2, band interpolation and search for valleys (28 atoms, 18 bands, 126 irreducible k-points): 2 s on 4 vCPUs (AMD EPYC).", "Together these used 1.9 vCPU-hours."]}}